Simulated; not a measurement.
{"formula": "V3Ge", "space_group": "P4/mmm", "property": "optical response and colour of a metal", "method": {"name": "r²SCAN", "program": "dft", "known_error": "In our tests on 21 metals, its reflectance near 633 nm missed the measured one by 4 percentage points in the median, but by 19 to 28 in copper, TiN and AuAl₂, and in an earlier test by 38 in VN."}, "notes": ["The spectrum is that of independent particles, without local fields or spin–orbit coupling. The free electrons' damping isn't calculated, but taken as 0.1 eV. The transitions between bands are smeared by 0.1 eV, and their lifetimes, which would smooth peaks and dips, are left out.", "A reflectance is a flat surface's at normal incidence, and the colour is that of its mirror reflection in daylight. They and ε are means over polarisations. The film is free-standing and has that mean ε, and the sunlight is AM1.5G. The sphere is far smaller than the wavelength, and a value for a range is a mean over photon energy.", "These are the figures of the magnetic order that is given, and can change much with that order. The plasma energy and colour can be far off if the moments are false.", "The lowest plasmon is taken as the first energy at which ε₁ rises through zero with an ε₂ under 2, or under 5 if that zero is sharp. The strongest peak of energy loss can lie far higher. Over 8 eV ε₁ often grazes zero, so the plasmon can be many eV wide, and another zero could have counted. Its energy hasn't been tested against measurement.", "The remaining notes are on the crystal's structure and ground state.", "r²SCAN can give a metal moments that are too large, or that the real one lacks, and can choose the wrong order."], "caution": "The crystal's structure or ground state is in some doubt; see the notes after the results.", "structure": {"cell": {"a": 4.032, "c": 3.304}, "sites": [["V", "1a", 0, 0, 0], ["V", "2e", 0, 0.5, 0.5], ["Ge", "1c", 0.5, 0.5, 0]], "relaxed_in": "r²SCAN", "starting_structure": "a calculated one from the Alexandria database"}, "values": {"unscreened_plasma_energy_of_free_electrons_eV": 3.28, "polarisation_of_plasmon_and_onset": "none, as they are those of the mean ε", "lowest_plasmon_eV": 20.5, "interband_onset_eV": null, "reflectance_percent": {"450 nm": 55, "550 nm": 59, "633 nm": 59, "650 nm": 59}, "permittivity_at_633_nm": {"ε1": 2.6, "ε2": 32}, "interband_ε2": {"0.5 eV": 47, "0.75 eV": 54, "1 eV": 44, "1.25 eV": 35, "1.5 eV": 31, "2 eV": 31, "3 eV": 17, "5 eV": 11}, "colour_CIELAB": {"L*": 81, "a*": -1, "b*": 3, "C*": 3}, "sunlight_absorbed_by_an_opaque_piece_percent": 41, "daylight_through_a_10_nm_film_percent": 15, "width_of_hyperbolic_range_eV": 0.0, "absorption_of_a_small_sphere_in_water_um2_per_um3": {"400 to 700 nm": 12, "700 to 1350 nm": 3.8}, "mean_interband_ε2_from_800_to_2500_nm": 43}, "ground_state": {"method": "r²SCAN", "program": "dft", "energy_above_hull_meV_per_atom": 80, "magnetic_order": "antiferromagnetic"}, "notes_on_the_results": {"notes": ["The mean ε₁ first rises through zero at 0.47 eV, but with an ε₂ of 55 that is too damped to count as a plasmon. The lowest zero that is sharp, or has little loss, is the plasmon at 20.50 eV.", "The mean ε₂ of the transitions between bands is already over 1 at 0.3 eV, the lowest energy that is looked at, so no onset is given. A clear window, in which it stays under 1 just above the plasmon, is looked for only where the plasmon lies under 5 eV.", "At 633 nm, depending on the polarisation, it reflects 61% across c and 56% along c, a contrast of 6 points by the unrounded values.", "The absorption of a small sphere of it in water has no strong, clear peak between 0.5 and 5 eV, but rises to 46 μm² per μm³ by 5 eV. The sphere's plasmon needs ε₁ near −3.5 and a small ε₂.", "From 3.61 eV to 4.12 eV, ε₁ is negative for one polarisation and positive for another, and that is the widest of several such stretches. But to count as hyperbolic it has to be larger in size than ε₂ in both, and no such range is 0.05 eV wide. Within that stretch it comes nearest at 3.88 eV, where ε is −2.5 + 13i across c and 3.7 + 12i along c.", "The remaining notes are on the crystal's structure and ground state.", "The crystal lies 80 meV per atom above another structure of this formula, a measured one (COD 1538974) in space group Pm-3n."]}, "run_times": {"this_property": ["r²SCAN single point with independent-particle optics (8 atoms, 1,960 k-points, 980-point k-mesh for the optics, 120 bands, k·p interpolation between the k-points, spin-polarised): 64 s on 16 vCPUs (AMD EPYC)."]}}